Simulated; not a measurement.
{"material": "I4₁md NbAs(001) on I4/mmm Gd₂BiO₂(001)", "family": "joints between two conductors", "design": {"substrate": "Gd2BiO2", "film": "NbAs", "fit": 1}, "method": "One abrupt interface between two stoichiometric slabs in vacuum, at 0 K, with the film strained to the substrate. Indices are on the axes of each space group's standard setting. Each crystal was relaxed beforehand in r²SCAN+rVV10 in VASP. The learned potential PET-MAD ranked its faces and endings, and with D3 chose the arrangement, and but for magnetic metals and some other magnets set the film's thinning and inner displacements and each slab's far face, which DFT holds as they are. On earlier builds of our DFT code (PAW, 480 eV, dipole correction), r²SCAN+rVV10 first relaxed up to 6 Å on each side of the interface, and the same atoms of each slab alone, for up to three pairs of endings. The reported pair is the one that then had the highest work of separation less the cost of its two cuts, which is the potential's less what the bare slabs gain in DFT. The (001) of NbAs is cut with its metal outermost. Wherever its bare slab's outer plane isn't yet wholly of As, the method starts that slab again with its outer bilayer slid and turned over, so that each Nb lies over an atom of As in the next bilayer, and each As over one of Nb. The film is then joined to the substrate again. PET-MAD, with D3, tries 48 placings of the two relaxed slabs as rigid bodies, though not with the film mirrored, which would differ here, and r²SCAN+rVV10 relaxes the best. That cell ends 0.27 J/m² above the first, so the first is reported. In the reported joined cell, NbAs's outer plane is still wholly of Nb. The other bare slab is the search's own, and may not be its lowest.", "check_against_measurements": {"summary": "The works were compared with published values for 30 pairs. The 6 pairs of solid elements, whose values rest on estimated surface energies, were 0.27 J/m² off (root mean square), but the 24 of a metal on a carbide, nitride or boride, mostly measured as liquid drops and then raised by 28% (the median by which the solid metals' calculated surface energies exceed their liquids' measured surface tensions), were 1.3 J/m² too high on average, and their differences hardly beat predicting none (1.15 against 1.26 J/m²). The work functions of 41 faces, nearly all of elements, were 0.31 eV off, and 0.11 eV too low on average. Works between other compounds, and the distance, are unchecked. About a fifth of the library was added after this comparison: most of its magnets, ordered alloys and semimetals, every crystal of over 24 atoms, and those with Pr, Nd or a noble gas.", "properties": {"work of separation": {"bar": "missed, with an error in a change of 1.18 J/m², against a bar of 0.45 and 1.44 for predicting no change", "least_change_taken_as_resolved": "1.45 J/m²"}, "contact potential": {"bar": "missed, with an error in a change of 0.41 eV, against a bar of 0.30 and 0.82 for predicting no change", "least_change_taken_as_resolved": "0.45 eV"}}}, "warnings": ["Nothing tests how far the two crystals would react in time, or whether this interface could be grown. Other faces, endings or oxygen contents can give very different values."], "caution": "Some of these results are doubtful; see the notes after them.", "substrate": {"formula": "Gd2BiO2", "space_group": "I4/mmm", "lattice_lengths_A": [3.882, 3.882, 13.511], "face": "(001)", "cells_in_the_ending": 1, "outer_planes_before_relaxing": "Bi, Gd at 2.3 Å", "on_the_relaxed_bare_face": "each element's outermost atom lies at a depth of 0.0 Å for Bi, 2.6 Å for Gd and 3.7 Å for O", "bare_work_function_eV": 4.74}, "film": {"formula": "NbAs", "space_group": "I4_1md", "lattice_lengths_A": [3.454, 3.454, 11.718], "face": "(001)", "cells_in_the_ending": 1, "outer_planes_before_relaxing": "Nb, As at 1.0 Å, Nb at 2.9 Å", "on_the_relaxed_bare_face": "each element's outermost atom lies at a depth of 0.0 Å for As and 1.0 Å for Nb", "note": "The lattice lengths are the unstrained crystal's, and the bare levels the strained film's.", "bare_work_function_eV": 4.44}, "fit": "5 cells of NbAs(001) on 4 of Gd₂BiO₂(001), with [120] along [010], in 60.3 Å² and 80 atoms; the film is strained by +0.5% and +0.5% in the plane and −0.4% along its normal", "values": {"work_of_separation_J_per_m2": null, "shortest_distance_across_A": null, "contact_potential_eV": -0.3}, "standard_errors": {}, "definitions": {"work_of_separation_J_per_m2": "The energy to part the interface into two relaxed slabs, with the film still strained.", "shortest_distance_across_A": "The shortest distance between an atom of the substrate and one of the film.", "contact_potential_eV": "The film's work function less the substrate's, on the bare faces that join."}, "search": ["Gd₂BiO₂ ends, before relaxing and in one cell of its face, in Bi, Gd at 2.3 Å", "NbAs ends, before relaxing and in one cell of its face, in Nb, As at 1.0 Å, Nb at 2.9 Å", "the potential has no spin, and was given Y in place of Gd"], "other_endings": ["ranked 0.77 J/m² behind, before the first pair was started again, was the pair with Gd₂BiO₂ ending in Gd, O₂ at 1.1 Å, Gd at 2.3 Å", "only the first pair of endings was started again, so the others' values aren't given"], "bonding": null, "structure": {"cell_A": [[7.764, 0.0, 0.0], [0.0, 7.764, 0.0], [0.0, 0.0, 35.84]], "symbols": "Gd O O Gd Bi Gd O O Gd Bi Gd O O Gd Bi Gd O O Gd Bi Gd O O Gd Bi Gd O O Gd Bi Gd O O Gd Bi Gd O O Gd Bi As Nb As Nb As Nb As Nb As Nb As Nb As Nb As Nb As Nb As Nb As Nb As Nb As Nb As Nb As Nb As Nb As Nb As Nb As Nb As Nb", "substrate_atoms": 40, "positions_from_the_learned_potential_A": [[1.94, 1.94, 6.62], [1.94, 3.88, 7.57], [3.88, 1.94, 7.57], [3.88, 3.88, 8.79], [1.94, 1.94, 10.84], [7.74, 0.0, 12.98], [3.9, 1.97, 14.09], [1.94, 3.89, 14.1], [1.93, 1.93, 15.12], [0.25, 7.28, 17.3], [1.94, 5.83, 6.62], [1.94, 0.0, 7.57], [3.88, 5.83, 7.57], [3.88, 0.0, 8.79], [1.94, 5.82, 10.84], [7.75, 3.89, 13.0], [3.91, 5.85, 14.09], [1.94, 0.01, 14.01], [1.96, 5.86, 15.12], [0.08, 3.28, 17.56], [5.82, 1.94, 6.62], [5.82, 3.88, 7.57], [7.76, 1.94, 7.57], [7.76, 3.88, 8.79], [5.82, 1.94, 10.84], [3.91, 0.02, 12.98], [7.74, 1.94, 14.09], [5.82, 3.9, 14.17], [5.82, 1.94, 15.21], [3.66, 0.52, 17.3], [5.82, 5.83, 6.62], [5.82, 0.0, 7.57], [7.76, 5.83, 7.57], [7.76, 0.0, 8.79], [5.82, 5.82, 10.84], [3.9, 3.9, 13.0], [7.75, 5.82, 14.09], [5.82, 0.01, 14.13], [5.83, 5.85, 15.21], [3.8, 4.52, 17.57], [1.18, 1.57, 29.22], [1.96, 3.9, 28.31], [2.73, 2.34, 26.31], [0.41, 3.12, 25.35], [1.96, 3.9, 23.41], [1.2, 1.56, 22.45], [1.95, 0.01, 20.45], [7.38, 0.93, 19.62], [2.73, 6.22, 29.22], [3.51, 0.79, 28.31], [4.29, 7.0, 26.31], [1.96, 0.02, 25.35], [3.52, 0.78, 23.4], [2.72, 6.24, 22.46], [3.46, 4.63, 20.62], [1.24, 5.39, 19.48], [5.84, 0.01, 29.22], [6.62, 2.34, 28.31], [7.39, 0.79, 26.31], [5.06, 1.57, 25.35], [6.62, 2.34, 23.39], [5.84, 0.02, 22.41], [6.68, 6.23, 20.44], [4.28, 6.87, 19.63], [7.39, 4.67, 29.22], [0.41, 7.0, 28.31], [1.18, 5.45, 26.31], [6.62, 6.23, 25.35], [0.39, 7.02, 23.4], [7.39, 4.71, 22.46], [0.44, 3.17, 20.62], [5.83, 3.9, 19.65], [4.29, 3.12, 29.22], [5.06, 5.45, 28.31], [5.84, 3.9, 26.31], [3.51, 4.68, 25.35], [5.05, 5.46, 23.39], [4.29, 3.09, 22.46], [4.99, 1.56, 20.44], [2.67, 2.4, 19.48]], "relaxed_positions_A": [[1.94, 1.94, 6.62], [1.94, 3.88, 7.57], [3.88, 1.94, 7.57], [3.88, 3.88, 8.79], [1.94, 1.94, 10.84], [7.74, -0.01, 12.91], [3.9, 1.96, 14.1], [1.94, 3.88, 14.1], [1.92, 1.92, 15.14], [0.32, 7.28, 17.42], [1.94, 5.83, 6.62], [1.94, 0.0, 7.57], [3.88, 5.83, 7.57], [3.88, 0.0, 8.79], [1.94, 5.82, 10.84], [7.75, 3.88, 12.95], [3.92, 5.84, 14.1], [1.94, 0.0, 14.02], [1.96, 5.85, 15.14], [0.12, 3.2, 17.73], [5.82, 1.94, 6.62], [5.82, 3.88, 7.57], [7.76, 1.94, 7.57], [7.76, 3.88, 8.79], [5.82, 1.94, 10.84], [3.91, 0.01, 12.91], [7.73, 1.93, 14.1], [5.83, 3.88, 14.2], [5.82, 1.92, 15.24], [3.58, 0.51, 17.42], [5.82, 5.83, 6.62], [5.82, 0.0, 7.57], [7.76, 5.83, 7.57], [7.76, 0.0, 8.79], [5.82, 5.82, 10.84], [3.9, 3.89, 12.95], [7.75, 5.81, 14.1], [5.83, 0.0, 14.15], [5.83, 5.84, 15.24], [3.77, 4.6, 17.73], [1.17, 1.56, 29.43], [1.95, 3.9, 28.51], [2.72, 2.34, 26.51], [0.39, 3.12, 25.55], [1.95, 3.9, 23.62], [1.19, 1.55, 22.65], [1.95, 0.01, 20.64], [7.4, 0.92, 19.78], [2.72, 6.22, 29.43], [3.5, 0.79, 28.51], [4.28, 7.0, 26.51], [1.95, 0.02, 25.55], [3.51, 0.78, 23.6], [2.7, 6.24, 22.65], [3.46, 4.62, 20.77], [1.23, 5.39, 19.64], [5.83, 0.01, 29.43], [6.6, 2.34, 28.51], [7.38, 0.79, 26.51], [5.05, 1.57, 25.55], [6.62, 2.34, 23.59], [5.83, 0.01, 22.59], [6.64, 6.24, 20.62], [4.25, 6.87, 19.79], [7.38, 4.67, 29.43], [0.39, 7.0, 28.51], [1.17, 5.45, 26.51], [6.61, 6.23, 25.55], [0.38, 7.02, 23.6], [7.38, 4.7, 22.66], [0.43, 3.17, 20.77], [5.83, 3.9, 19.78], [4.27, 3.12, 29.43], [5.05, 5.45, 28.51], [5.83, 3.9, 26.51], [3.5, 4.67, 25.55], [5.04, 5.45, 23.59], [4.28, 3.09, 22.66], [5.02, 1.56, 20.62], [2.66, 2.4, 19.64]], "largest_force_eV_per_A": 0.022}, "notes_on_the_results": {"warnings": ["Alone, the slab of NbAs has rearranged, moving an atom of Nb by 2.1 Å. Its bare levels are that slab's, and the work is measured against it.", "The 4f electrons of Gd are held in the core, as for a trivalent atom. The earlier builds, which ran the first relaxations and any first HSE06 run, had pslibrary's PAW files with an added f projector that was set by agreement with VASP.", "The new slab is one more start, and not a search of the face's reconstructions, and the second joined cell is one more placing. A lower joined cell would have a higher work, and could have another line-up and dipole. The comparison with measurements had each search's own bare slabs and joined cell, so it doesn't test a work that is found this way.", "The pairs of endings were ranked before this one was started again, and another could come first if it were too. The standard errors don't allow for that."], "why_null": "Values of work_of_separation_J_per_m2, shortest_distance_across_A and bonding that aren't known to be sound are left out."}, "run_times": ["structure search with the learned potential PET-MAD and D3 (80 atoms): 119 s on 16 vCPUs (AMD EPYC).", "r²SCAN+rVV10 relaxation of a slab in our DFT code, 4 runs (40 to 80 atoms): 96 to 1,259 s each on 16 vCPUs (AMD EPYC, Intel Xeon).", "r²SCAN+rVV10 single point of a slab in our DFT code, 4 runs (40 to 80 atoms): 68 to 536 s each on 16 vCPUs (AMD EPYC).", "r²SCAN+rVV10 relaxation of a slab in our DFT code (40 atoms): 80 s on 16 vCPUs (Intel Xeon).", "r²SCAN+rVV10 single point of a slab in our DFT code (40 atoms): 52 s on 16 vCPUs (AMD EPYC).", "r²SCAN+rVV10 single point of a slab in our DFT code, 2 runs (80 atoms): 101 to 145 s each on 16 vCPUs (AMD EPYC).", "r²SCAN+rVV10 single point of a slab in our DFT code, 3 runs (40 atoms): 72 to 133 s each on 8 vCPUs (AMD EPYC, Intel Xeon).", "r²SCAN+rVV10 relaxation of a slab in our DFT code (40 atoms): 72 s on 8 vCPUs (AMD EPYC).", "search of a film's placings with the learned potential PET-MAD and D3 (80 atoms): 49 s on 16 vCPUs (Intel Xeon).", "r²SCAN+rVV10 relaxation of a slab in our DFT code (80 atoms): 388 s on 16 vCPUs (AMD EPYC)."]}